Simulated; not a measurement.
{"formula": "Zr3TiAs2P2", "space_group": "P3m1", "property": "electric field gradients and quadrupole couplings", "method": {"name": "r²SCAN", "program": "dft", "known_error": "In our tests on 74 crystals, 83 quadrupole couplings of various elements lay typically 10% from the measured ones, and within 25% four times in five, though small ones can be far off."}, "notes": ["The gradients are for atoms at rest. Vzz is the tensor's principal value of largest size. A coupling is the size of eQVzz/h, for the isotope's tabulated quadrupole moment Q (Stone, IAEA, INDC(NDS)-0833, 2021). A site's number counts its element's sites in the structure's order."], "values": {"sites": {"Zr1": {"Vzz_1e21_V_per_m2": -2.53, "asymmetry": 0.0, "isotope": "91Zr", "quadrupole_coupling_size_MHz": 10.8, "highest_NQR_line_MHz": 3.23}, "Zr2": {"Vzz_1e21_V_per_m2": -2.75, "asymmetry": 0.0, "isotope": "91Zr", "quadrupole_coupling_size_MHz": 11.7, "highest_NQR_line_MHz": 3.52}, "Zr3": {"Vzz_1e21_V_per_m2": -2.77, "asymmetry": 0.0, "isotope": "91Zr", "quadrupole_coupling_size_MHz": 11.8, "highest_NQR_line_MHz": 3.54}, "Ti": {"Vzz_1e21_V_per_m2": -1.82, "asymmetry": 0.0, "isotope": "49Ti", "quadrupole_coupling_size_MHz": 10.8, "highest_NQR_line_MHz": 2.32}, "As1": {"Vzz_1e21_V_per_m2": -1.11, "asymmetry": 0.0, "Vzz_axis": "along c", "isotope": "75As", "quadrupole_coupling_size_MHz": 8.36, "highest_NQR_line_MHz": 4.18}, "As2": {"Vzz_1e21_V_per_m2": -0.78, "asymmetry": 0.0, "Vzz_axis": "along c", "isotope": "75As", "quadrupole_coupling_size_MHz": 5.9, "highest_NQR_line_MHz": 2.95}, "P1": {"Vzz_1e21_V_per_m2": 0.81, "asymmetry": 0.0}, "P2": {"Vzz_1e21_V_per_m2": 0.89, "asymmetry": 0.0}}}, "structure": {"cell": {"a": 3.711, "c": 12.516}, "sites": [["Zr", "1a", 0, 0, 0], ["Zr", "1a", 0, 0, 0.2829], ["Zr", "1b", "1/3", "2/3", 0.5139], ["Ti", "1b", "1/3", "2/3", 0.784], ["As", "1a", 0, 0, 0.6559], ["As", "1b", "1/3", "2/3", 0.1412], ["P", "1c", "2/3", "1/3", 0.3984], ["P", "1c", "2/3", "1/3", 0.8827]], "relaxed_in": "r²SCAN", "starting_structure": "a calculated one from the Open Quantum Materials Database"}, "ground_state": {"method": "r²SCAN", "program": "dft", "energy_above_hull_meV_per_atom": 11, "magnetic_order": "none"}, "notes_on_the_results": {"notes": ["By Löwdin's projections, As1's p orbital along the axis of Vzz holds 1.32 electrons, and the two across it 1.29 each on average; As2's p orbital along the axis of Vzz holds 1.32 electrons, and the two across it 1.28 each on average. These counts move charge from anions to cations, so they compare only between sites with like neighbours, and to about 0.03 electron. In our tests an imbalance of under 0.2 electron followed the gradient poorly.", "At Zr1, Zr2, Zr3, Ti, P1 and P2, a coarser mesh of k-points may change the gradient by up to a quarter, or by 0.04 × 10²¹ V/m² where it is small."]}, "run_times": {"this_property": ["r²SCAN single point with electric field gradients, 2 runs (8 atoms): 13 s (1,445 k-points) and 25 s (3,388 k-points) on 16 vCPUs (AMD EPYC).", "r²SCAN single point (8 atoms, 676 k-points): 26 s on 4 vCPUs (AMD EPYC).", "Together these used 12 vCPU-minutes."]}}